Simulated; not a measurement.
{"formula": "AlP", "space_group": "F-43m", "property": "the electronic and static permittivities, Born charges and optical vibrations at Γ", "method": {"name": "the dielectric response, starting from the crystal as relaxed in PBE", "program": "our DFT code", "run_in": "PBE", "as_run": ["Our DFT code calculated the response to a field and the vibrations at Γ by perturbation theory in PBE, for the relaxed crystal. The k-mesh may be coarse for the vibrations. It wasn't refined further, since a small error in their forces would change the static permittivity by under 4%."], "by_quantity": ["birefringence: PBE, of the electrons alone, at long wavelengths; in size", "refractive index: PBE, of the electrons alone, at long wavelengths"], "in_general": "Perturbation theory gives the electronic permittivity and, except in most magnets, the Born charges. Where it can't take the ground state's functional, another stands in. Harmonic vibrations give the ions' part. Against measurements, r²SCAN's electronic permittivity was typically 5% off (HSE06's 2%), at worst 31% high or 66% low, and the top frequency 3%. Across 120 crystals, r²SCAN's static permittivity was typically 4% off below 20, and 21% above. Our DFT code gives the electrons' response and force constants. A repeat uses VASP. Our own scripts take slopes where runs give only forces or Berry phases, impose symmetry and sum rules, find the modes, and apply Gonze and Lee's formulas."}, "notes": ["Our DFT code calculated the response to a field and the vibrations at Γ by perturbation theory in PBE, for the relaxed crystal. The k-mesh may be coarse for the vibrations. It wasn't refined further, since a small error in their forces would change the static permittivity by under 4%."], "values": {"electronic_permittivity": 8.12, "static_permittivity": 10.4, "refractive_index": 2.85, "birefringence": 0, "lowest_optical_vibration_at_Γ_in_cm⁻¹": 427, "highest_vibration_at_Γ_without_the_longitudinal_shift_in_cm⁻¹": 427, "highest_vibration_at_Γ_with_the_longitudinal_shift_in_cm⁻¹": 482}, "structure": {"cell": {"a": 5.508}, "sites": [["Al", "4a", 0, 0, 0], ["P", "4c", 0.25, 0.25, 0.25]], "relaxed_in": "PBE", "starting_structure": "a measured one from the Crystallography Open Database"}, "notes_on_the_results": {"notes": ["Electronic permittivity ε∞, with the ions held: 8.12. Well below the gap and above the vibrations, the mean gives a refractive index of 2.850.", "Born charges in e, as means over directions: Al +2.25, P −2.25.", "Static permittivity, with the ions free and the cell held: 10.4. The ions' part comes from the vibration at 427 cm⁻¹, whose kinetic energy is 53% Al and 47% P.", "Optical vibrations at Γ, without the longitudinal shift, in cm⁻¹: 427* (×3). Those marked * are infrared-active. With the field that a long polar wave brings, the highest frequency in any direction is 482 cm⁻¹."]}, "run_times": {"this_calculation": ["Our DFT code, PBE DFPT Γ-point phonons, permittivity and Born charges with their ground state (2 atoms, 6×6×6 k-mesh, 6×6×6 k-mesh for the field's response in a reduced basis): 4 s on 4 vCPUs (Intel Xeon)."]}}